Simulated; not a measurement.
{"formula": "NaCu2F8", "space_group": "C2/m", "property": "band gap", "method": {"name": "HSE06, without phonons or spin–orbit coupling", "program": "dft", "known_error": "In our tests HSE06 and r²SCAN disagreed on which magnets are half-metals, as on Co₂MnSi and Co₂FeSi, and we have no test of one spin's gap against measurement."}, "notes": ["HSE06 exaggerates a metal's splitting of the spins, and can make a half-metal of one that really has no such gap, or no moments.", "The calculation keeps the crystal's symmetry, so it could miss a gap that needs orbitals or charges to order, or atoms to pair.", "The remaining notes are on the crystal's structure and ground state.", "Without a U, r²SCAN can turn an insulating oxide or halide with moments into a metal.", "r²SCAN can give a metal moments that are too large, or that the real one lacks, and can choose the wrong order."], "caution": "The crystal's structure or ground state is in some doubt; see the notes after the results.", "structure": {"cell": {"a": 9.518, "b": 6.908, "c": 4.313, "beta": 91.24}, "sites": [["Na", "2a", 0, 0, 0], ["Cu", "4i", 0.3833, 0, 0.7469], ["F", "4i", 0.2017, 0, 0.7312], ["F", "4i", 0.4239, 0, 0.2453], ["F", "8j", 0.116, 0.2482, 0.2541]], "relaxed_in": "r²SCAN", "starting_structure": "a calculated one from the Alexandria database"}, "values": {"band_gap_eV": 0.0, "gap_of_one_spin_eV": 2.92, "sizes_of_the_largest_moments_within_atomic_spheres_μB": {"Cu": 0.27, "F": 0.19}}, "ground_state": {"method": "r²SCAN", "program": "dft", "energy_above_hull_meV_per_atom": 121, "band_gap_eV": 0.0, "magnetic_order": "ferromagnetic", "kind_of_order_is_decided_in_this_method": false}, "notes_on_the_results": {"notes": ["It is a half-metal in HSE06: the majority spin has a gap of 2.92 eV, with the Fermi level about 0.9 eV above the gap's lower edge.", "In r²SCAN it is a half-metal too.", "The remaining notes are on the crystal's structure and ground state.", "The magnetic order is undecided, since the lowest states are too close to rank with confidence.", "The ground state's Fermi level lies about 0.5 eV below a gap of about 0.5 eV, with 1 hole between them for every 11 atoms."]}, "run_times": {"this_property": ["HSE06 single point with band energies (11 atoms, 135 k-points, bands at 13 k-points, spin-polarised): 82 s on 16 vCPUs (Intel Xeon).", "PBEsol+U single point (11 atoms, 30 k-points, spin-polarised): 7 s on 4 vCPUs (Intel Xeon).", "HSE06 single point (11 atoms, 135 k-points, spin-polarised): 63 s on 16 vCPUs (Intel Xeon).", "Together these used 39 vCPU-minutes."]}}